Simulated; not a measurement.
{"formula": "SrPd2Sb", "space_group": "Pna2_1", "property": "relaxed structure and formation energy", "method": {"name": "r²SCAN", "program": "dft", "known_error": "On compounds other than oxides and halides in our tests, it missed measured formation enthalpies by 0.06 eV per atom and volumes by 1.6% on average. Its competing phases and elements may have used any of our builds. Put on one zero, their energies agreed within 0.13 meV per atom in nine of ten, but about one magnetic run in fifty ended in another state."}, "notes": ["A learned potential took the relaxation's first steps, and DFT finished it. No distortion of lower symmetry was looked for, except any that an order of spins or orbitals brings, so the crystal may be unstable against one.", "The values with spin–orbit coupling rest on a further run, with no atom moved. All the others leave it out.", "The hull is built from a list of measured and predicted phases of these elements, in the same method. Most of those were relaxed by a learned potential and then loosely by DFT, which in a few left the potential's cell as it was.", "In our tests the cohesive energies of 22 transition metals missed by 0.4 eV per atom on average, and a compound carries its elements' errors in proportion.", "The states at the Fermi level are averaged over about 0.1 eV.", "A label such as Pd1 counts that element's sites, in the structure's order.", "The formation energy is relative to fcc Sr (ferromagnetic in r²SCAN, unlike the real metal; the moments lower that metal by about 8 meV per Sr atom), fcc Pd (ferromagnetic in r²SCAN, unlike the real metal; the moments lower that metal by about 10 meV per Pd atom) and rhombohedral Sb."], "structure": {"cell": {"a": 7.734, "b": 6.411, "c": 7.198}, "sites": [["Sr", "4a", -0.0013, 0.1493, 0], ["Pd", "4a", 0.1499, 0.6333, 0.1487], ["Pd", "4a", 0.1775, 0.5301, 0.763], ["Sb", "4a", 0.1405, 0.3491, 0.425]], "relaxed_in": "r²SCAN", "before_relaxation": {"source": "a guess, made by putting other elements into another crystal's structure, and relaxing or resizing it with learned potentials", "space_group": "Pna2_1", "cell": {"a": 7.893, "b": 6.324, "c": 7.153}, "sites": [["Sr", "4a", 0.0161, 0.1506, 0], ["Pd", "4a", 0.1548, 0.6265, 0.1626], ["Pd", "4a", 0.1729, 0.5394, 0.7742], ["Sb", "4a", 0.1339, 0.3463, 0.4418]]}}, "values": {"formation_energy_eV_per_atom": -0.852, "energy_above_hull_meV_per_atom": 0, "cohesive_energy_eV_per_atom": 3.99, "band_gap_eV": 0.0, "states_at_fermi_level_per_eV_per_atom": 0.25, "unenhanced_sommerfeld_coefficient_mJ_per_K2_per_mol_of_atoms": 0.58, "density_g_per_cm3": 7.86, "volume_Å3_per_atom": 22.31, "magnetic_order": "none", "formation_energy_with_spin_orbit_eV_per_atom": -0.846, "band_gap_with_spin_orbit_eV": 0.0, "states_at_fermi_level_with_spin_orbit_per_eV_per_atom": 0.25, "dimensions_of_bonding": 3, "is_polar": true, "nearest_neighbours_Å": {"Pd–Sb": 2.67, "Sr–Pd": 3.11}, "neighbours": {"Sr": "9 Pd at 3.11 to 3.71 Å and 4 Sb (1 at 3.41, 2 at 3.43 and 1 at 3.49 Å) [1 more Sb at 4.13 Å]", "Pd1": "3 Sb (1 at 2.67, 1 at 2.70 and 1 at 2.77 Å), 3 Pd (2 at 2.86 and 1 at 2.99 Å) and 5 Sr at 3.11 to 3.71 Å", "Pd2": "3 Sb (1 at 2.71, 1 at 2.74 and 1 at 2.83 Å), 3 Pd (2 at 2.86 and 1 at 2.99 Å) and 4 Sr (1 at 3.11, 2 at 3.23 and 1 at 3.28 Å)", "Sb": "6 Pd at 2.67 to 2.83 Å and 4 Sr (1 at 3.41, 2 at 3.43 and 1 at 3.49 Å) [1 more Sr at 4.13 Å]"}, "lowest_mixture_of_other_formulas": [{"formula": "SrPd3Sb", "space_group": "I4_1md", "share_of_atoms": 0.625, "formation_energy_eV_per_atom": -0.717, "structure_is_by_analogy": true}, {"formula": "SrPdSb", "space_group": "P-6m2", "share_of_atoms": 0.375, "formation_energy_eV_per_atom": -1.013, "structure_is_by_analogy": true}], "energy_above_that_mixture_meV_per_atom": -25}, "notes_on_the_results": {"notes": ["An estimate puts this formula's other structure higher. It rests on a stored DFT result in the DFT code's r²SCAN+rVV10, shifted by a fit to the scale of the DFT code's r²SCAN. Only the shift depends on a structure that a learned potential relaxed.", "No lower state came from starting with parallel spins.", "It has no gap, as the valence and conduction bands overlap, by at least 0.51 eV.", "With spin–orbit coupling it has no gap, as the valence and conduction bands overlap by at least 0.49 eV. Without it there is none, as they overlap by at least 0.51 eV. The two overlaps come from different k-points, so a change in them needn't all be the coupling's."]}, "run_times": {"relaxation_and_ground_state": ["The learned potential PET-MAD, first guess at the structure, which DFT may not use (16 atoms): 13 s on 4 vCPUs (AMD EPYC).", "r²SCAN single point, 2 runs (16 atoms): 35 s (96 k-points, light settings) and 37 s (36 k-points, spin-polarised) on 4 vCPUs (Intel Xeon).", "r²SCAN single point, 3 runs (16 atoms): from 9 s (96 k-points, spin-polarised, light settings) to 32 s (240 k-points) on 16 vCPUs, summing to 64 s.", "r²SCAN relaxation (16 atoms, 120 k-points, 6 steps): 14 s on 16 vCPUs (AMD EPYC).", "r²SCAN single point with band energies, 4 runs (16 atoms, 128 k-points): from 32 s (bands at 33 k-points) to 58 s (bands at 380 k-points) on 16 vCPUs (Intel Xeon), summing to 3.0 min.", "r²SCAN single point with density of states (16 atoms, 54 k-points, 432-point k-mesh for the density of states): 13 s on 16 vCPUs (AMD EPYC).", "r²SCAN+SOC single point with density of states (16 atoms, 54 k-points, 432-point k-mesh for the density of states): 51 s on 16 vCPUs (AMD EPYC).", "r²SCAN+SOC single point with band energies (16 atoms, 54 k-points, bands at 15 k-points): 20 s on 16 vCPUs (AMD EPYC).", "Together these used 97 vCPU-minutes."]}}